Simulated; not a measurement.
{"formula": "LaBiO4", "space_group": "C2/c", "property": "point defect", "of": {"defect": "Cl on O's site", "site": ["O", "8f", 0.159, 0.2882, 0.6624]}, "method": {"name": "HSE06 supercell at one k-point, with the atoms held where r²SCAN left them after a search in PBEsol, and corrected for its size", "program": "VASP 6.6.1, with our DFT code for the band gap and the permittivities, and pydefect 0.10.1 for the correction", "known_error": "Twenty donors' levels were 0.13 eV from measured ones on average, but the eight deeper than 0.1 eV were 0.3 off and the worst 1.2."}, "notes": ["Charges from +1 to −1 were calculated, in a supercell of 60 atoms whose images lie 10.5 Å apart. There, at one mean-value k-point, away from Γ, VASP relaxed twelve defect structures with PBEsol, and then, with r²SCAN, the best at each charge that the defect held. A relaxation stops, often at its first step in the second functional, once it is predicted to gain under 4 meV more in the first or 8 meV in the second, and that gain is counted. One that runs out of steps may have up to 50 meV left. The size correction (after Kumagai and Oba) uses a static permittivity of 14 to 22 by axis. Of two sites it is on the one that is lowest at a charge of +1, by 0.41 eV in PBEsol. Its other charges were started only there, and on another site its levels may differ.", "Only the nearest neighbours are listed, so longer bonds may be left out.", "In such a compound of Bi, HSE06's gap may be too wide as well as too narrow, and the levels' depths err with it.", "The remaining notes are on the crystal's structure and ground state.", "The gap in r²SCAN is typically 20 to 30% too narrow, by our tests."], "caution": "Some of these results are doubtful; see the notes after them.", "values": {"host_band_gap_eV": 2.45, "stable_charges": null, "transition_levels": [{"charges": "+1/-1", "above_valence_band_eV": null, "below_conduction_band_eV": null}]}, "structure": {"cell": {"a": 7.433, "b": 11.575, "c": 5.333, "beta": 128.98}, "sites": [["La", "4e", 0, 0.139, 0.25], ["Bi", "4e", 0, 0.5952, 0.25], ["O", "8f", 0.159, 0.2882, 0.6624], ["O", "8f", 0.2306, 0.4706, 0.2215]], "relaxed_in": "r²SCAN", "starting_structure": "a calculated one from the Open Quantum Materials Database"}, "ground_state": {"method": "r²SCAN", "program": "our DFT code", "energy_above_hull_meV_per_atom": 18, "magnetic_order": "none"}, "notes_on_the_results": {"notes": ["VASP then ran HSE06 on two of the defect's structures and on the perfect cell, with the atoms held. Those are the states that were stable in r²SCAN or might become so, and the hybrid hasn't tested any other charge. The valence-band top is the perfect cell's highest level, moved by r²SCAN's step from its k-point to the true top, and the gap of 2.5 eV is HSE06's by our DFT code. These values leave out spin–orbit coupling, which widens the ground state's gap by 0.03 eV.", "As the Fermi level rises through the gap, the defect's charge seems to go from +1 to −1. (+1/−1) isn't settled: at a charge of 0, the search for a trapped electron found only one that has at most a quarter of its orbital on any one atom, and whose depth this method can't give. Such a carrier can still be a small polaron that one atom shares with its neighbours. By r²SCAN or r²SCAN+rVV10, with the self-interaction taken out, most that we examined had over two thirds of their orbital on seven atoms. Whatever that state's energy, the charges +1 and −1 cross 2.18 eV above the valence-band top and 0.27 eV below the conduction-band bottom, so the donor level is at least that deep. The charge of −1 may not be stable at all, since the state at a charge of 0 may lie lower.", "Counting from the valence-band top, the study from r²SCAN's energies, in the same gap, has (+1/−1) unsettled at 2.21 eV.", "At a charge of +1, it has 1 Bi at 2.47 Å, 2 La at 2.76 to 2.80 Å and 4 O at 2.83 to 2.91 Å, where O had 1 Bi at 2.03 Å, 2 La at 2.43 Å and 2 O at 3.04 Å, and lies 0.4 Å off the site. At a charge of −1, it has 1 Bi at 2.50 Å, 2 La at 2.76 to 2.81 Å and 5 O at 2.86 to 3.04 Å, where O had 1 Bi at 2.03 Å, 2 La at 2.43 Å and 4 O at 3.04 to 3.07 Å, and lies 0.4 Å off the site.", "The remaining notes are on the crystal's structure and ground state.", "The crystal lies 18 meV per atom above another structure of this formula, one from our own calculations in space group P2_1/c."]}, "run_times": {"this_property": ["Our DFT code, r²SCAN single point (12 atoms, 48 k-points): 10 s on 4 vCPUs (AMD EPYC).", "Our DFT code, HSE06 single point with band energies (12 atoms, 90 k-points, bands at 1 k-point): 98 s on 16 vCPUs (AMD EPYC).", "Our DFT code, r²SCAN single point with band energies (12 atoms, 128 k-points, bands at 4 k-points): 13 s on 4 vCPUs (AMD EPYC).", "Our DFT code, r²SCAN DFPT Γ-point phonons, permittivity and Born charges with their ground state (12 atoms, 90 k-points, further k-points of its own for the field's response): 91 s on 16 vCPUs (AMD EPYC).", "pydefect, finite-size charge corrections, 16 runs: 2 to 4 s each on 4 vCPUs, summing to 45 s.", "Its runs, timed or not, include those on the perfect crystal, and the semilocal search for the defect's structures."]}}